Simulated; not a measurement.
{"formula": "Cr2(SO4)3", "space_group": "R-3", "property": "relaxed structure and ground state", "method": {"name": "AM05", "program": "VASP 6.6.1", "in_general": "The crystal is relaxed with density functional theory in VASP, a plane-wave PAW code, using AM05, a GGA functional, with spin. DFT starts from a learned potential's guess (PET-MAD or PET-OMat) where that lies near the starting structure, and from the starting structure too where the guess goes far. A few collinear magnetic orders are tried wherever a moment survives, and the relaxation keeps the starting symmetry unless such an order lowers it. All this is at 0 K, for perfectly ordered crystals, without zero-point energy, spin–orbit coupling, a Hubbard U or long-range dispersion forces. VASP gives the energies, forces and stresses, and our own optimiser moves the atoms and the cell, with the stress corrected for the finite cutoff."}, "structure": {"cell": {"a": 8.185, "c": 22.079}, "sites": [["Cr", "6c", 0, 0, 0.1445], ["Cr", "6c", 0, 0, 0.3486], ["S", "18f", 0.0022, 0.2897, 0.7495], ["O", "18f", 0.0109, 0.8057, 0.1924], ["O", "18f", 0.0302, 0.202, 0.0894], ["O", "18f", 0.0825, 0.2241, 0.7009], ["O", "18f", 0.0817, 0.2256, 0.4008]], "relaxed_in": "AM05", "starting_structure": "a measured one from the Crystallography Open Database", "before_relaxation": {"space_group": "R-3", "cell": {"a": 8.124, "c": 21.944}, "sites": [["Cr", "6c", 0, 0, 0.1439], ["Cr", "6c", 0, 0, 0.3492], ["S", "18f", 0.0023, 0.2908, 0.7493], ["O", "18f", 0.0073, 0.8036, 0.1927], ["O", "18f", 0.0349, 0.2049, 0.0891], ["O", "18f", 0.0824, 0.2252, 0.7009], ["O", "18f", 0.0849, 0.2271, 0.4008]]}}, "values": {"volume_Å3_per_atom": 12.56, "density_g_per_cm3": 3.05, "band_gap_eV": 1.6, "least_direct_gap_eV": 1.62, "magnetic_order": "antiferromagnetic", "net_spin_moment_μB_per_formula_unit": 0.0, "largest_atomic_spin_moment_μB": 2.35}, "measured": ["Measured at an unlisted temperature: a = 8.124 Å and c = 21.944 Å (Zeitschrift für Kristallographie 204, 57, 1993; COD 9011500). The relaxed volume is 2.1% larger. In the measured cell, the relaxed fractional coordinates put every atom within 0.04 Å of its measured place."], "notes_on_the_results": {"notes": ["Relaxed Cr₂(SO₄)₃: space group R-3, 34 atoms in the primitive cell, 12.56 Å³ per atom, 3.05 g/cm³", "Neighbours: Cr1 and Cr2 have 6 O at 1.94 to 1.99 Å [CrO₆ octahedron, angles 85 to 97°]. S has 4 O (3 at 1.48 and 1 at 1.49 Å). O1, O2, O3 and O4 have 1 S at 1.48 to 1.49 Å and 1 Cr at 1.94 to 1.99 Å (S–O–Cr 137 to 152°).", "Elemental S couldn't be calculated in AM05, so there is no formation energy.", "Elemental O couldn't be calculated in AM05, so there is no formation energy.", "Magnetism: antiferromagnetic, with no net moment. Spins are opposed in all of the Cr1–Cr2 pairs at 4.51 Å and in all of the Cr2–Cr2 pairs at 4.77 Å. The spins form alternating (012) layers, 2.4 to 3.5 Å apart. The moments within atomic spheres, whose radii are about 0.4 of each atom's shortest bond and so grow with it, are Cr1 ±2.33, Cr2 ±2.35 μB.", "This is the lowest state found from ten collinear starts (four more did not converge). On the structure relaxed from parallel spins, rougher runs with fewer k-points give the states these energies in meV per Cr, by the share of pairs that are opposed: this order (all of Cr1–Cr2 at 4.52 Å, all of Cr2–Cr2 at 4.77 Å and all of Cr1–Cr1 at 4.83 Å), −6.5; all of Cr1–Cr2 at 4.52 Å, none of Cr2–Cr2 at 4.77 Å and all of Cr1–Cr1 at 4.83 Å, −0.1; parallel, 0. With each relaxed and with the full k-points, this state lies 6.7 meV per Cr below parallel spins. The list leaves out further states, from +0.6 up.", "Band gap (AM05): 1.60 eV, indirect, from the zone-boundary point k = (0.5, 0, 0.5) to the zone-boundary point k = (0, 0.5, 1). The least direct gap is 1.62 eV, at a point near k = (0, 0.25, 0.35). Here k is in the reciprocal axes of the conventional cell."]}, "run_times": {"this_calculation": ["The learned potential PET-OMat, first guess at the structure, which DFT may not use (34 atoms): 10 s on 4 vCPUs (AMD EPYC).", "VASP, AM05 single point, 14 runs: from 10 min (34 atoms, 16 k-points, light settings) to 2.6 h (68 atoms, 16 k-points, spin-polarised, light settings) on 32 vCPUs, summing to 11 h.", "The learned potential PET-OMat, finite-difference Hessian to precondition DFT's relaxation, 2 runs (34 atoms): 10 to 11 s each on 4 vCPUs.", "VASP, AM05 relaxation, 2 runs (34 atoms, 16 k-points, spin-polarised): 60 min (3 steps) and 1.7 h (4 steps) on 32 vCPUs (AMD EPYC).", "VASP, AM05 single point, with its SCF unconverged, 8 runs (68 atoms, spin-polarised, light settings): from 2.8 h (8 k-points) to 5.1 h (16 k-points) on 32 vCPUs, summing to 34 h.", "VASP, check of an input that wasn't run, unfinished, 4 runs: 2 s each on 32 vCPUs, summing to 8 s.", "VASP, AM05 single point with band energies (34 atoms, 4×4×4 k-mesh, bands at 96 k-points, spin-polarised): 69 min on 32 vCPUs (AMD EPYC).", "Together these used 1571 vCPU-hours."]}}